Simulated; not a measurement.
{"formula": "Na6ZnS4", "space_group": "P6_3mc", "property": "effective masses", "method": {"name": "r²SCAN without spin–orbit coupling or phonons, as the bare bands' conductivity masses, averaged over each edge's carriers at 300 K", "program": "The DFT code and BoltzTraP2 26.3.1", "known_error": "In our tests against HSE06 with spin–orbit coupling, r²SCAN's mean masses were 8% off for the electrons of 12 semiconductors and 13% off for the holes of nine, which were mostly too light."}, "notes": ["A carrier's mass is the harmonic mean over directions.", "The distance to the next band is the least at one k-point, among the states within 0.1 eV of the edge.", "The remaining notes are on the crystal's structure and ground state.", "The gap in r²SCAN is typically 20 to 30% too narrow, by our tests."], "structure": {"cell": {"a": 8.889, "c": 6.867}, "sites": [["Na", "6c", 0.1475, 0.8525, 0], ["Na", "6c", 0.4699, 0.5301, 0.327], ["Zn", "2b", "1/3", "2/3", 0.7101], ["S", "2b", "1/3", "2/3", 0.0549], ["S", "6c", 0.188, 0.812, 0.6033]], "relaxed_in": "r²SCAN", "starting_structure": "a calculated one from the Materials Project"}, "values": {"electron_mass_mₑ": 0.31, "electron_masses_by_direction_mₑ": {"in the ab plane": 0.29, "along c": 0.36}, "electron_density_of_states_mass_mₑ": 0.3, "effective_density_of_conduction_states_at_300_K_per_cm3": 4.2e+18, "conduction_bottom_at": "Γ", "distance_to_the_next_conduction_band_eV": 1.25, "hole_mass_mₑ": 1.3, "hole_masses_by_direction_mₑ": {"in the ab plane": 3.7, "along c": 0.58}, "hole_density_of_states_mass_mₑ": 1.8, "effective_density_of_valence_states_at_300_K_per_cm3": 6.2e+19, "valence_top_at": "Γ", "distance_to_the_next_valence_band_eV": 0.1}, "ground_state": {"method": "r²SCAN", "program": "dft", "energy_above_hull_meV_per_atom": 0, "magnetic_order": "none"}, "run_times": {"this_property": ["r²SCAN single point with band energies, 5 runs (22 atoms, 36 k-points): from 11 s (bands at 20 k-points) to 53 s (bands at 320 k-points) on 16 vCPUs (AMD EPYC), summing to 2.5 min.", "r²SCAN single point with band energies (22 atoms, 36 k-points, bands at 13 k-points): 14 s on 4 vCPUs (AMD EPYC).", "BoltzTraP2, band interpolation and Boltzmann transport (22 atoms, 7 bands, 147 irreducible k-points): 7 s on 4 vCPUs (Intel Xeon).", "Together these used 41 vCPU-minutes."]}}